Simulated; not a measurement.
{"title": "On ZnF₂(110) with one added ZnF₂ unit, SiCl₂(CH₃)₂ hands one Cl to one Zn atom, and leaves with one of the surface's halogen atoms", "sort": "barrier of a ligand exchange", "process": "A model of a step in thermal atomic layer etching. Materials and reagents are varied systematically, so this pair needn't be a known or workable etch.", "equation": "F* + SiCl₂(CH₃)₂ → Cl* + SiFCl(CH₃)₂", "notation": "A star marks what is bound to the surface. Each gas is the one written molecule, though some would condense or form dimers, as those of Al and Ga do strongly.", "surface": "ZnF₂(110) with one added ZnF₂ unit. The reacting atom is the added Zn. It starts with 5 F as neighbours, of which no F is terminal. Only paths that hand the ligand to that atom were searched.", "series": [{"series": "On fluorides and fluorinated surfaces, SiCl₂(CH₃)₂ hands one Cl to a metal atom, and leaves with one of the surface's halogen atoms", "what_changes": "the surface", "here": "ZnF₂(110) with one added ZnF₂ unit"}, {"series": "On surfaces of ZnF₂, SiCl₂(CH₃)₂ hands one Cl to a metal atom, and leaves with one of the surface's halogen atoms", "what_changes": "the face or the site", "here": "ZnF₂(110) with one added ZnF₂ unit"}, {"series": "On ZnF₂(110) with one added ZnF₂ unit, a reagent hands one Cl to one Zn atom, and leaves with one of the surface's halogen atoms", "what_changes": "the reagent", "here": "SiCl₂(CH₃)₂"}, {"series": "On ZnF₂(110) with one added ZnF₂ unit, a compound of Si hands one Cl to one Zn atom, and leaves with one of the surface's halogen atoms", "what_changes": "the ligands that stay", "here": "SiCl₂(CH₃)₂"}], "method": {"slab": "The slab was cut from the crystal, at r²SCAN+rVV10's lattice, as a stoichiometric and nonpolar one whose ending the learned potential PET-MAD chose. Both its sides were relaxed in r²SCAN+rVV10 before its lowest atoms were held. One formula unit was then put on top, in the lowest place that the potential found, as a model of a rough surface. For this record DFT relaxed all but the 40 held atoms of the slab's 147 (Zn₄₉F₉₈), in a periodic cell of 13.24 by 14.13 Å at 62° (1.65 nm²) that is 27.5 Å high.", "dft": "Plane-wave PAW DFT, with a cutoff of 570 eV (around which the plane waves fade out), the Γ point alone, Gaussian smearing of 0.02 eV and a dipole correction. Each gas is one molecule in a box, at the same cutoff. Structures were converged on r²SCAN+rVV10's own forces, to 0.03 eV/Å unless a doubt says otherwise, by our optimiser, in which a learned potential only chooses the next point. Each energy is then a single point with a search for lower electronic states, magnetic ones included. The values in HSE06-D3(BJ), rev-vdW-DF2, RPBE and ωB97M-V are such single points on r²SCAN+rVV10's structures, and not those methods' own minima or saddles. RPBE has no dispersion term, so can put a state that dispersion binds, as it does a large adsorbed molecule, far too high.", "search": "Paths were searched with the potential PET-MAD (PET-MAD-S 1.6, learned from r²SCAN without spin), with D3(BJ) added. From 32 choices of reacting atoms it relaxed 258 poses with the bonds half made, tried to climb from 44 of them to saddles, and drove the bonds from 20 other starts, and found 35 paths, repeats included. The choices were of these sorts: Si goes to a bridging F of the same Zn atom; Si goes to a bridging F that isn't bonded to that Zn atom. 3 of the lowest paths were then tried in DFT. The record gives one that runs downhill from the gas if there is one, and otherwise the lowest, preferring those without side reactions. Each saddle has a negative curvature in DFT, and was followed down on both sides. A lower path, or another reaction altogether, may exist. Any barrier between the gas and the path's start wasn't searched for in DFT. Where a path's products lie above its saddle, it was ranked mostly by their energy in the potential. The potential also searched for deeper bound states, from about 30 starts in which the ligand had already passed. In r²SCAN+rVV10, none had a rise to the products over 0.1 eV above the path's largest.", "zero_point_terms": "They are harmonic, from the vibrations of 18 atoms at and around the reacting bonds, with all the others held.", "warnings": "The optimiser's points go through the program's interface for dynamics, which can warn of a trajectory's energy whenever the search jumps to an unrelated structure. A real change of electronic state at a given structure shows against its single point, and is then listed as a doubt."}, "known_errors": ["This sort missed our check against the temperatures at which chlorosilanes begin to exchange Cl for F on fluoride powders, which tests only an order. Over 14 cases, the path's highest point over the free reagent in r²SCAN+rVV10 put 16 of 22 like pairs (73%) in the measured order, where the mark was 75% and chance gives 50%. No other reagent or sort of surface was tested. Si(CH₃)₄, which doesn't react, lay above SiCl₄ on 5 of the 5 fluorides that have both values, where the mark was 5 of 6. No single step's measured barrier was found.", "A search with twice the effort and another seed led DFT to a highest saddle or a product over 0.1 eV lower in 8 of 28 repeated cases (by up to 1.19 eV), and to another sort of outcome in 3. On bare oxides alone, it found a lower one in 4 of 7. A finer k-mesh changed 14 cases' energies by 0.003 eV on average (0.4% of their mean size), and by at most 0.01.", "Molecules and crystals passed our check of the changes between like cases, against measured or tabulated enthalpies, which include the vibrations that these energies lack. r²SCAN+rVV10's mean errors, with their shares of the enthalpies' mean size, were 0.17 eV (5%) for 19 sublimations of halides, 0.10 eV (9%) for 13 gaseous dimers and adducts, 0.31 eV (33%) for 9 gas reactions that each exchange two to four F for Cl (half of it from InF₃ alone) and 0.33 eV (35%) for 4 reactions that form gaseous acetylacetonates. In the first two groups its values mostly lie above the enthalpies. On r²SCAN+rVV10's structures the four shares were 4, 8, 50 and 52% in HSE06-D3(BJ); 11, 10, 39 and 46% in rev-vdW-DF2; 43, 42, 41 and 53% in RPBE; 4, 5, 35 and 24% in ωB97M-V.", "Energies are electronic ones, extrapolated to no smearing, with no zero-point, thermal or entropy terms and no spin–orbit coupling. They hold for this slab and coverage, and the slab's size wasn't varied for this case."], "doubts": ["Some of these results are doubtful; see the notes after them."], "reacting_bonds": {"site_and_mechanism": "Si goes to a bridging F of the same Zn atom", "bonds_to_form": ["Cl150–Zn145", "Si148–F146"], "bonds_to_break": ["Si148–Cl150"], "bonds_free_to_break_or_stay": ["F146–Zn145"]}, "outcome": "One saddle was found on the path. The step's largest rise is from the path's end to the products apart.", "values": [{"quantity": "barrier", "definition": "The energy of the saddle less that of the adsorbed complex. The path itself starts 0.13 eV above the latter, and no barrier between those two was calculated.", "eV": {"r²SCAN+rVV10": 0.17, "HSE06-D3(BJ)": 0.24, "rev-vdW-DF2": 0.24, "RPBE": 0.75, "ωB97M-V": 0.18}, "agreement": "The slab's 4 methods with dispersion span 0.07 eV, or 41% of r²SCAN+rVV10's value.", "zero_point_term_to_add_eV": {"r²SCAN+rVV10": 0.01}}, {"quantity": "saddle's energy from the gas", "definition": "The energy of the saddle less that of the reactants apart. It's negative where the saddle lies below the gas's level.", "eV": {"r²SCAN+rVV10": -0.88, "HSE06-D3(BJ)": -0.79, "rev-vdW-DF2": -0.7, "RPBE": 0.33, "ωB97M-V": -0.82}, "agreement": "The slab's 4 methods with dispersion agree on the sign, and span 0.18 eV, or 20% of r²SCAN+rVV10's value. RPBE, without dispersion, has the opposite sign to r²SCAN+rVV10.", "zero_point_term_to_add_eV": {"r²SCAN+rVV10": 0.03}}, {"quantity": "reverse barrier", "definition": "The energy of the saddle less that of the path's end.", "eV": {"r²SCAN+rVV10": 0.9, "HSE06-D3(BJ)": 1.04, "rev-vdW-DF2": 0.96, "RPBE": 1.22, "ωB97M-V": 0.97}, "agreement": "The slab's 4 methods with dispersion span 0.14 eV, or 16% of r²SCAN+rVV10's value.", "zero_point_term_to_add_eV": {"r²SCAN+rVV10": 0.0}}, {"quantity": "largest rise", "definition": "Each method's own largest rise from one state to a later one, between the reactants and the products, among the states that it calculated. In r²SCAN+rVV10 it's from the path's end to the products apart.", "eV": {"r²SCAN+rVV10": 1.34, "HSE06-D3(BJ)": 1.2, "rev-vdW-DF2": 1.01, "RPBE": 0.75, "ωB97M-V": 1.26}, "agreement": "The slab's 4 methods with dispersion span 0.33 eV, or 25% of r²SCAN+rVV10's value.", "zero_point_term_to_add_eV": {"r²SCAN+rVV10": -0.03}}, {"quantity": "adsorption energy", "definition": "The energy of the adsorbed complex less that of the reactants apart. It's negative where the gas binds, before it reacts. Only places near the reacting sites were searched.", "eV": {"r²SCAN+rVV10": -1.05, "HSE06-D3(BJ)": -1.03, "rev-vdW-DF2": -0.94, "RPBE": -0.42, "ωB97M-V": -1.0}, "agreement": "The slab's 4 methods with dispersion agree on the sign, and span 0.11 eV, or 10% of r²SCAN+rVV10's value. RPBE, without dispersion, has the same sign as r²SCAN+rVV10.", "zero_point_term_to_add_eV": {"r²SCAN+rVV10": 0.02}}, {"quantity": "reaction energy", "definition": "The energy of the products apart less that of the reactants apart. It's negative where the step releases energy. The surface after was relaxed from this path's end, and may not be in its lowest form.", "eV": {"r²SCAN+rVV10": -0.44, "HSE06-D3(BJ)": -0.63, "rev-vdW-DF2": -0.64, "RPBE": -1.01, "ωB97M-V": -0.54}, "agreement": "The slab's 4 methods with dispersion agree on the sign, and span 0.20 eV, or 45% of r²SCAN+rVV10's value. RPBE, without dispersion, has the same sign as r²SCAN+rVV10.", "zero_point_term_to_add_eV": {"r²SCAN+rVV10": 0.0}}, {"quantity": "reaction energy before anything leaves", "definition": "The energy of the path's end less that of the reactants apart.", "eV": {"r²SCAN+rVV10": -1.78, "HSE06-D3(BJ)": -1.83, "rev-vdW-DF2": -1.66, "RPBE": -0.89, "ωB97M-V": -1.79}, "agreement": "The slab's 4 methods with dispersion agree on the sign, and span 0.17 eV, or 10% of r²SCAN+rVV10's value. RPBE, without dispersion, has the same sign as r²SCAN+rVV10.", "zero_point_term_to_add_eV": {"r²SCAN+rVV10": 0.02}}, {"quantity": "desorption energy of what leaves", "definition": "The energy of the products apart less that of the path's end. It includes the surface's relaxation afterwards, and no barrier to it was searched for.", "eV": {"r²SCAN+rVV10": 1.34, "HSE06-D3(BJ)": 1.2, "rev-vdW-DF2": 1.01, "RPBE": -0.11, "ωB97M-V": 1.26}, "agreement": "The slab's 4 methods with dispersion agree on the sign, and span 0.33 eV, or 25% of r²SCAN+rVV10's value. RPBE, without dispersion, has the opposite sign to r²SCAN+rVV10.", "zero_point_term_to_add_eV": {"r²SCAN+rVV10": -0.03}}, {"quantity": "reaction energy once the surface has settled", "definition": "The same equation's energy, with the surface after in the lowest form that a separate search found for the ligand on that atom. It was relaxed by DFT, at a cutoff of 570 eV throughout, and no path to it was calculated. This record's doubts don't cover that form. r²SCAN+rVV10 chose that product, and in RPBE the path's own is lower.", "eV": {"r²SCAN+rVV10": -0.88, "rev-vdW-DF2": -0.86, "RPBE": -0.74, "HSE06-D3(BJ)": -0.9, "ωB97M-V": -0.88}, "agreement": "The slab's 4 methods with dispersion agree on the sign, and span 0.04 eV, or 5% of r²SCAN+rVV10's value. RPBE, without dispersion, has the same sign as r²SCAN+rVV10."}], "rate_constants": {"about": "log₁₀ of rates in s⁻¹ over one saddle at one site, by harmonic transition-state theory. Each takes its method's energies, and r²SCAN+rVV10's quantum vibrations of the atoms that the zero-point terms cover, with those under 50 cm⁻¹ raised to that. The spread is that of the methods with dispersion. It isn't the whole error, since tunnelling, other paths, anharmonic motion and the other atoms' entropy are left out. None is given where a barrier is too low for the theory, or from a molecule that the method binds by under 3kT. They haven't been checked against measurements, and aren't rates of growth or etching.", "tables": [{"of": "From the adsorbed complex over the saddle. The molecule can desorb instead, so this doesn't rank gases by how readily they react. The products lie above this saddle, so the whole step can be far slower.", "rates": [{"celsius": 150, "log10_per_second": {"r²SCAN+rVV10": 9.6, "HSE06-D3(BJ)": 8.7, "rev-vdW-DF2": 8.7, "RPBE": 2.7, "ωB97M-V": 9.4}, "spread_in_decades": 0.9}, {"celsius": 250, "log10_per_second": {"r²SCAN+rVV10": 10.0, "HSE06-D3(BJ)": 9.3, "rev-vdW-DF2": 9.2, "RPBE": 4.4, "ωB97M-V": 9.8}, "spread_in_decades": 0.8}, {"celsius": 350, "log10_per_second": {"r²SCAN+rVV10": 10.2, "HSE06-D3(BJ)": 9.6, "rev-vdW-DF2": 9.6, "RPBE": 5.5, "ωB97M-V": 10.1}, "spread_in_decades": 0.6}]}, {"of": "Backwards from the path's end over the saddle. The molecule can desorb instead, so this doesn't rank gases by how readily they react.", "rates": [{"celsius": 150, "log10_per_second": {"r²SCAN+rVV10": 0.5, "HSE06-D3(BJ)": -1.2, "rev-vdW-DF2": -0.2, "RPBE": null, "ωB97M-V": -0.3}, "spread_in_decades": 1.7}, {"celsius": 250, "log10_per_second": {"r²SCAN+rVV10": 2.5, "HSE06-D3(BJ)": 1.2, "rev-vdW-DF2": 1.9, "RPBE": null, "ωB97M-V": 1.9}, "spread_in_decades": 1.3}, {"celsius": 350, "log10_per_second": {"r²SCAN+rVV10": 3.9, "HSE06-D3(BJ)": 2.8, "rev-vdW-DF2": 3.4, "RPBE": null, "ωB97M-V": 3.4}, "spread_in_decades": 1.1}]}]}, "states": {"about": "All of these are r²SCAN+rVV10's, unless a key names another method. An atom's number is its place in the cell, and a bonded neighbour is any atom within about 1.3 times the sum of the covalent radii, which at a saddle can be a mere contact. Energies count from the surface before the step, with any arriving gas far away. An imaginary wavenumber is from DFT's curvature along a direction that the optimiser's model gave, so its size is a lower limit. A slab's gap and edges are those of the whole thin slab at its k-points, surface states and underside included, so they aren't the material's own. Where a molecule has no bound empty level, its LUMO is a state of its box. The dipole is the whole cell's, and is positive where its positive end is on top.", "in_order": [{"state": "the surface before the step", "is": "a minimum", "lengths_Å": {"F146–Zn145": 1.9}, "bonded_neighbours_Å": {"Zn145": "F146 1.90, F147 1.90, F131 2.05, F130 2.05, F100 2.15", "F146": "Zn145 1.90, Zn43 1.94"}, "bader_charges_e": {"Zn145": 1.5, "F146": -0.74}, "gap_eV": {"r²SCAN+rVV10": 3.8, "HSE06-D3(BJ)": 5.57}, "band_edges_from_the_vacuum_eV": {"r²SCAN+rVV10": {"highest_filled": -8.19, "lowest_empty": -4.39}, "HSE06-D3(BJ)": {"highest_filled": -9.48, "lowest_empty": -3.91}}, "dipole_e_Å": 0.12}, {"state": "the arriving gas", "is": "a molecule of SiC₂H₆Cl₂", "lengths_Å": {"Si148–Cl150": 2.06}, "bonded_neighbours_Å": {"Si148": "C151 1.85, C155 1.85, Cl149 2.06, Cl150 2.06", "Cl150": "Si148 2.06"}, "bader_charges_e": {"Si148": 2.97, "Cl150": -0.79}, "homo_lumo_gap_eV": {"r²SCAN+rVV10": 7.34, "HSE06-D3(BJ)": 7.61}}, {"state": "the adsorbed complex", "is": "a minimum off the path, the lowest that was found with the gas whole, which may lie at another site", "energy_eV": -1.05, "lengths_Å": {"Si148–Cl150": 2.05, "Cl149–Zn145": 2.35, "Si148–Zn145": 3.5}, "bonded_neighbours_Å": {"Zn145": "F146 1.93, F147 1.96, F130 2.09, F131 2.11, F100 2.31, Cl149 2.35", "Si148": "C151 1.83, C155 1.84, Cl150 2.05, Cl149 2.16", "Cl149": "Si148 2.16, Zn145 2.35", "Cl150": "Si148 2.05"}, "bader_charges_e": {"Zn145": 1.45, "Si148": 2.93, "Cl149": -0.71, "Cl150": -0.78, "sum over the atoms from the gas": 0.13}, "gap_eV": {"r²SCAN+rVV10": 3.81, "HSE06-D3(BJ)": 5.14}, "dipole_e_Å": 0.43, "other_bonds_since_the_reactants": "Zn145–Cl149 formed"}, {"state": "the path's start", "is": "a minimum", "energy_eV": -0.92, "lengths_Å": {"Cl150–Zn145": 2.42, "Si148–F146": 2.66, "Si148–Cl150": 2.16, "F146–Zn145": 1.96}}, {"state": "the saddle", "is": "a saddle", "energy_eV": -0.88, "lengths_Å": {"Cl150–Zn145": 2.36, "Si148–F146": 2.21, "Si148–Cl150": 2.2, "F146–Zn145": 2.04}, "angles_deg": {"Si148–Cl150–Zn145": 98, "F146–Zn145–Cl150": 76, "Cl150–Si148–F146": 76, "Zn145–F146–Si148": 108}, "imaginary_wavenumber_per_cm": 88, "bonded_neighbours_Å": {"Zn145": "F147 1.91, F146 2.04, F130 2.07, F131 2.07, F100 2.29, Cl150 2.36", "F146": "Zn43 1.96, Zn145 2.04, Si148 2.21", "Si148": "C155 1.84, C151 1.86, Cl149 2.13, Cl150 2.20, F146 2.21", "Cl150": "Si148 2.20, Zn145 2.36"}, "bader_charges_e": {"Zn145": 1.46, "F146": -0.8, "Si148": 2.92, "Cl150": -0.7}, "gap_eV": {"r²SCAN+rVV10": 3.82, "HSE06-D3(BJ)": 5.11}, "dipole_e_Å": 0.69, "other_bonds_since_the_reactants": "Zn42–Cl149 formed"}, {"state": "the path's end", "is": "a minimum", "energy_eV": -1.78, "lengths_Å": {"Cl150–Zn145": 2.12, "Si148–F146": 1.64, "Si148–Cl150": 3.93, "F146–Zn145": 2.81}, "bonded_neighbours_Å": {"Zn145": "F147 1.91, F131 2.00, F130 2.15, Cl150 2.12", "F146": "Si148 1.64, Zn43 2.28", "Si148": "F146 1.64, C151 1.82, C155 1.83, Cl149 2.11", "Cl150": "Zn145 2.12"}, "bader_charges_e": {"Zn145": 1.36, "F146": -0.88, "Si148": 3.04, "Cl150": -0.63}, "gap_eV": {"r²SCAN+rVV10": 3.23, "HSE06-D3(BJ)": 4.36}, "dipole_e_Å": 0.32, "other_bonds_since_the_reactants": "Zn42–Cl149 formed, and F100–Zn145 parted"}, {"state": "the surface after the step", "is": "a minimum", "lengths_Å": {"Cl150–Zn145": 2.09}, "bonded_neighbours_Å": {"Zn145": "F147 1.90, F131 2.01, F130 2.22, Cl150 2.09", "Cl150": "Zn145 2.09"}, "bader_charges_e": {"Zn145": 1.33, "Cl150": -0.59}, "gap_eV": {"r²SCAN+rVV10": 2.72, "HSE06-D3(BJ)": 3.86}, "band_edges_from_the_vacuum_eV": {"r²SCAN+rVV10": {"highest_filled": -7.77, "lowest_empty": -5.05}, "HSE06-D3(BJ)": {"highest_filled": -8.44, "lowest_empty": -4.59}}, "dipole_e_Å": -0.47, "other_bonds_since_the_reactants": "F100–Zn145 parted"}, {"state": "the leaving gas", "is": "a molecule of SiC₂H₆ClF", "lengths_Å": {"Si148–F146": 1.6}, "bonded_neighbours_Å": {"F146": "Si148 1.60", "Si148": "F146 1.60, C151 1.84, C155 1.84, Cl149 2.06"}, "bader_charges_e": {"F146": -0.87, "Si148": 3.08}, "homo_lumo_gap_eV": {"r²SCAN+rVV10": 7.42, "HSE06-D3(BJ)": 7.71}}]}, "structures": {"about": "Positions in Å of the reacting groups and the atoms that hold them, with the vacuum along +z. The minima and saddles are r²SCAN+rVV10's. The slab is periodic in its plane, so two bonded atoms may be printed a cell apart.", "the path's start": "Zn42 10.00 3.11 13.86; Zn43 9.91 6.21 13.82; F100 11.33 7.80 13.62; F130 13.09 6.41 15.09; F131 13.10 9.13 15.14; Zn145 11.72 7.73 15.89; F146 10.30 6.39 15.67; F147 10.44 9.17 15.82; Si148 10.24 5.23 18.07; Cl149 10.63 3.66 16.78; Cl150 11.87 6.66 18.06; C151 10.49 4.50 19.75; H152 10.38 5.27 20.52; H153 9.73 3.73 19.92; H154 11.47 4.05 19.85; C155 8.62 6.07 17.83; H156 8.01 5.91 18.72; H157 8.75 7.14 17.67; H158 8.10 5.68 16.96", "the saddle": "Zn42 10.00 3.14 13.93; Zn43 9.93 6.21 13.81; F100 11.33 7.78 13.66; F130 13.12 6.41 15.07; F131 13.11 9.13 15.13; Zn145 11.77 7.74 15.91; F146 10.38 6.26 15.71; F147 10.42 9.09 15.83; Si148 10.12 5.30 17.68; Cl149 10.35 3.55 16.48; Cl150 11.85 6.63 17.98; C151 10.32 4.44 19.32; H152 10.25 5.17 20.13; H153 9.51 3.71 19.44; H154 11.27 3.91 19.40; C155 8.52 6.20 17.60; H156 8.01 6.11 18.56; H157 8.68 7.26 17.38; H158 7.88 5.81 16.81", "the path's end": "Zn42 9.94 3.12 13.89; Zn43 10.00 6.24 13.82; F100 11.31 7.74 13.54; F130 13.02 6.50 15.15; F131 13.21 9.26 15.08; Zn145 12.17 8.09 16.34; F146 10.42 5.91 16.04; F147 10.53 8.88 15.78; Si148 10.33 4.84 17.27; Cl149 9.64 3.07 16.36; Cl150 12.60 7.85 18.40; C151 11.99 4.42 17.92; H152 12.44 5.27 18.44; H153 11.88 3.58 18.61; H154 12.64 4.10 17.11; C155 9.02 5.47 18.37; H156 8.80 4.75 19.17; H157 9.34 6.41 18.83; H158 8.10 5.65 17.80"}, "notes_on_the_results": {"doubts": ["This path leaves the surface 0.44 eV above its lowest form, so its reaction energy, and any rise to its products, overstate what the exchange has to cost."]}, "run_times": ["search for a molecule's low forms with the learned potential OrbMol-v2, 2 runs (11 atoms): 19 s each on 8 vCPUs (AMD EPYC).", "search for the step's paths with the learned potential PET-MAD and D3(BJ) (158 atoms): 6,734 s on 16 vCPUs (AMD EPYC).", "r²SCAN+rVV10 relaxation, with the learned potential PET-MAD choosing the steps, 11 runs (147 to 158 atoms): 62 to 280 s each on 16 vCPUs (AMD EPYC, Intel Xeon).", "r²SCAN+rVV10 single point, with a search for lower electronic states, 14 runs (147 to 158 atoms): 62 to 313 s each on 16 vCPUs (AMD EPYC, Intel Xeon).", "r²SCAN+rVV10 relaxation of a molecule in the DFT code, with the learned potential PET-MAD choosing the steps, 3 runs (11 atoms): 19 to 39 s each on 8 vCPUs (AMD EPYC).", "r²SCAN+rVV10 single point of a molecule in the DFT code, with a search for lower electronic states, 5 runs (11 atoms): 28 to 42 s each on 8 vCPUs (AMD EPYC).", "r²SCAN+rVV10 search for saddles and their ends in the DFT code, with the learned potential PET-MAD choosing the steps (158 atoms): 1,215 s on 16 vCPUs (Intel Xeon).", "rev-vdW-DF2 single point of a molecule in the DFT code, with a search for lower electronic states, 4 runs (11 atoms): 26 to 37 s each on 8 vCPUs (AMD EPYC).", "RPBE single point of a molecule in the DFT code, with a search for lower electronic states, 4 runs (11 atoms): 14 to 53 s each on 8 vCPUs (AMD EPYC, Intel Xeon).", "HSE06-D3(BJ) single point of a molecule in the DFT code, with a search for lower electronic states, 4 runs (11 atoms): 33 to 43 s each on 8 vCPUs (AMD EPYC).", "ωB97M-V single point of a molecule in the DFT code, with a search for lower electronic states, 2 runs (11 atoms): 112 to 286 s each on 8 vCPUs (AMD EPYC, Intel Xeon).", "rev-vdW-DF2 single point, with a search for lower electronic states, 3 runs (147 atoms): 76 to 188 s each on 16 vCPUs (AMD EPYC, Intel Xeon).", "RPBE single point, with a search for lower electronic states, 3 runs (147 atoms): 43 to 112 s each on 16 vCPUs (AMD EPYC, Intel Xeon).", "HSE06-D3(BJ) single point, with a search for lower electronic states (147 atoms): 22 s on one H100.", "ωB97M-V single point, with a search for lower electronic states (147 atoms): 42 s on one H100.", "rev-vdW-DF2 single points on 4 structures in the DFT code, with a search for lower electronic states (158 atoms): 394 s on 16 vCPUs (AMD EPYC).", "RPBE single points on 4 structures in the DFT code, with a search for lower electronic states (158 atoms): 343 s on 16 vCPUs (Intel Xeon).", "HSE06-D3(BJ) single points on 4 structures in the DFT code, with a search for lower electronic states (158 atoms): 82 s on one H100.", "ωB97M-V single points on 4 structures in the DFT code, with a search for lower electronic states (158 atoms): 186 s on one H100.", "r²SCAN+rVV10 force constants by finite differences in the DFT code, 5 runs (147 to 158 atoms): 637 to 2,712 s each on 16 vCPUs (AMD EPYC, Intel Xeon).", "r²SCAN+rVV10 force constants by finite differences in the DFT code, 2 runs (11 atoms): 260 to 942 s each on 8 vCPUs (AMD EPYC, Intel Xeon).", "search for bound states with the learned potential PET-MAD and D3(BJ) (158 atoms): 375 s on 16 vCPUs (AMD EPYC).", "HSE06-D3(BJ) single point, with a search for lower electronic states, 2 runs (147 atoms): 349 to 381 s each on 16 vCPUs (AMD EPYC, Intel Xeon).", "ωB97M-V single point, with a search for lower electronic states, 2 runs (147 atoms): 1,938 to 2,046 s each on 16 vCPUs (AMD EPYC, Intel Xeon).", "search for low forms with the learned potential PET-MAD and D3(BJ) (147 atoms): 1,484 s on 16 vCPUs (AMD EPYC).", "r²SCAN+rVV10 relaxation of a molecule in the DFT code, with the learned potential OrbMol-v2 choosing the steps, 2 runs (11 atoms): 19 to 20 s each on 16 vCPUs (AMD EPYC).", "a run of the DFT code that needed more memory, 2 runs (11 atoms): 52 to 53 s each on 8 vCPUs (AMD EPYC).", "ωB97M-V single point of a molecule in the DFT code, with a search for lower electronic states, 2 runs (11 atoms): 19 to 21 s each on one H200."]}